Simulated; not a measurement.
{"material": "amorphous ErNbO₄ on Si₃Ge", "family": "amorphous insulators on silicon, germanium and other cubic channels", "design": {"channel": "Si3Ge", "host": "Nb", "guest": "Er", "share": 0.5, "nitrogen": 0}, "what": "one cell of amorphous ErNbO₄", "formula": "Er17Nb17O68", "method": "Quenched from the melt with the learned potential PET-MAD, which also gave the vibrations, and relaxed with its cell in r²SCAN (our DFT code). The gap with vibrations is from one snapshot, so its difference from the gap at rest is noisy. A gap is at Γ. It passes over one filled level for every 20 anions, and up to as many empty ones that are spread over fewer than ten atoms. Our DFT code is version 0.2.0, and VASP is version 6.6.1, in our patched build r10. PET-MAD gives forces in two ways, as the gradient of its energy and by a quicker direct prediction, which needn't agree with it. This cell was quenched with the gradient, and the glasses in the method's own check against measurements with the direct forces. The optical permittivity is from r²SCAN in VASP.", "check_against_measurements": {"summary": "This method failed its check, against internal photoemission from one group on 12 channels and photoemission from seven groups on silicon. Between channels, a change in the insulator's conduction edge over the channel's valence edge was 0.68 eV off (root mean square), where 0.5 was allowed and predicting no change gives 0.70. A change of insulator was 0.69 eV off for electrons, against 0.64, and 0.87 for holes, against 0.92. Without silica, both were about twice as far off as predicting no change. Against internal photoemission, the conduction edges of insulators other than silica lay 0.5 eV too low on silicon, on average, and 0.5 eV too high on germanium. Barriers for holes were 0.7 eV too high on average, and Al₂O₃'s and HfO₂'s on silicon 0.9 to 2.3 eV too high. Nine of the alloy channels weren't compared, SiGe among them. The channel's gap, which the barrier for electrons subtracts, is unchecked, as are the density, the permittivity and the bonds.", "properties": {}}, "known_limit": "Where our DFT code holds a lanthanide's 4f shell in the core, it uses pslibrary's PAW files with an added f projector. That projector was set by agreement with VASP, so a repeat in VASP isn't wholly independent.", "caveats": ["The learned potential treated Er as Y. DFT has Er with its 4f shell in the core, so the edges leave out any 4f levels.", "By our own rule, a cell is partly crystallised if its cations' strongest Bragg peak is over half a perfect crystal's. Glassy ones have 0.15 to 0.4 of it, and some lie between.", "The hybrid's gaps of these glasses can miss those of real films by about 2 eV either way. Silica's is 9.9 eV against a measured 8.9 (Afanas'ev and Stesmans, 2000)."], "quench_ps": 13.8, "partly_crystallised": false, "density_g_cm3": 6.172, "optical_permittivity_zz": 3.934, "gap_ev": {"r2scan": 4.046, "hse06": 5.121, "dielectric_dependent_pbe0": 5.931, "dielectric_dependent_pbe0_with_vibrations": 5.762}, "cations": {"Er": {"anions_around": 6.647, "median_bond_angstrom": 2.271}, "Nb": {"anions_around": 5.294, "median_bond_angstrom": 1.915}}, "largest_force_left_ev_angstrom": 0.029, "structure_from_learned_potential": {"lattice_angstrom": [[11.478, 0.0, 0.0], [0.0, 11.478, 0.0], [0.0, 0.0, 11.478]], "sites_fractional": [["Er", 0.003, 0.7497, 0.1301], ["O", 0.974, 0.2901, 0.6718], ["Nb", 0.8896, 0.564, 0.9481], ["O", 0.1073, 0.227, 0.8516], ["Nb", 0.321, 0.8195, 0.9659], ["O", 0.3074, 0.6529, 0.2956], ["O", 0.25, 0.5694, 0.0529], ["Nb", 0.3327, 0.5638, 0.6444], ["O", 0.8921, 0.6468, 0.5772], ["O", 0.8265, 0.6867, 0.0482], ["O", 0.6631, 0.0552, 0.2374], ["Er", 0.7853, 0.2089, 0.2431], ["O", 0.1461, 0.1244, 0.0576], ["O", 0.8043, 0.3533, 0.5319], ["O", 0.4376, 0.924, 0.0909], ["Nb", 0.6322, 0.2947, 0.8293], ["Nb", 0.2605, 0.7983, 0.4225], ["Nb", 0.6434, 0.635, 0.7293], ["Er", 0.653, 0.7563, 0.0243], ["Er", 0.5518, 0.0757, 0.0782], ["O", 0.6196, 0.1535, 0.9096], ["O", 0.2083, 0.8563, 0.0744], ["O", 0.992, 0.4655, 0.8402], ["O", 0.9059, 0.183, 0.0918], ["O", 0.8539, 0.1172, 0.8516], ["O", 0.4835, 0.328, 0.3606], ["O", 0.8098, 0.6144, 0.8025], ["O", 0.3699, 0.5452, 0.8007], ["O", 0.3464, 0.9326, 0.8537], ["Er", 0.2279, 0.8688, 0.7006], ["O", 0.6704, 0.2084, 0.4106], ["Nb", 0.1105, 0.1934, 0.6828], ["Nb", 0.2341, 0.5336, 0.2134], ["Er", 0.1696, 0.541, 0.8716], ["O", 0.9333, 0.2886, 0.3237], ["O", 0.2363, 0.7338, 0.8529], ["O", 0.3241, 0.8898, 0.3019], ["Er", 0.3145, 0.3082, 0.4469], ["Er", 0.9308, 0.2796, 0.9161], ["O", 0.8426, 0.8772, 0.785], ["Er", 0.4528, 0.7748, 0.2237], ["O", 0.2324, 0.2627, 0.6101], ["O", 0.0448, 0.8053, 0.6694], ["Er", 0.9826, 0.6192, 0.4003], ["O", 0.4413, 0.7144, 0.0329], ["O", 0.034, 0.637, 0.9793], ["O", 0.1837, 0.5237, 0.6754], ["O", 0.9017, 0.0412, 0.2918], ["Nb", 0.7472, 0.0023, 0.8358], ["Nb", 0.9527, 0.3089, 0.4786], ["O", 0.4108, 0.4576, 0.1646], ["O", 0.443, 0.1457, 0.5063], ["O", 0.124, 0.0339, 0.6905], ["O", 0.5603, 0.2663, 0.6852], ["O", 0.8813, 0.8976, 0.5087], ["Nb", 0.263, 0.2159, 0.9389], ["O", 0.6138, 0.577, 0.1672], ["O", 0.6816, 0.7317, 0.4263], ["O", 0.2227, 0.9298, 0.5088], ["Nb", 0.0101, 0.0669, 0.149], ["Er", 0.4673, 0.0883, 0.6926], ["O", 0.5887, 0.64, 0.8801], ["O", 0.9688, 0.9306, 0.0832], ["O", 0.3989, 0.448, 0.5493], ["O", 0.5016, 0.6666, 0.6389], ["O", 0.6907, 0.7761, 0.6519], ["O", 0.5529, 0.3925, 0.9216], ["O", 0.4412, 0.1091, 0.2603], ["Nb", 0.5498, 0.4217, 0.2394], ["O", 0.6342, 0.3059, 0.1668], ["Er", 0.7609, 0.9062, 0.3315], ["Er", 0.4346, 0.5239, 0.9798], ["O", 0.0443, 0.1659, 0.5049], ["Er", 0.608, 0.3693, 0.5185], ["O", 0.3354, 0.1689, 0.8055], ["Er", 0.0452, 0.9887, 0.4392], ["O", 0.7827, 0.3507, 0.8135], ["O", 0.1253, 0.04, 0.2726], ["O", 0.6726, 0.938, 0.9724], ["Nb", 0.5484, 0.8107, 0.542], ["O", 0.226, 0.3985, 0.3046], ["O", 0.8357, 0.5331, 0.32], ["Nb", 0.8908, 0.8001, 0.6401], ["O", 0.5987, 0.9558, 0.4448], ["O", 0.6687, 0.4921, 0.6613], ["O", 0.646, 0.7955, 0.2108], ["O", 0.3755, 0.1579, 0.0438], ["O", 0.0219, 0.4524, 0.4966], ["O", 0.8697, 0.7488, 0.2824], ["O", 0.8628, 0.432, 0.0292], ["Er", 0.2867, 0.0276, 0.1683], ["O", 0.0823, 0.5937, 0.2307], ["O", 0.1032, 0.7803, 0.3802], ["Er", 0.881, 0.4699, 0.6766], ["O", 0.2747, 0.3749, 0.9444], ["O", 0.276, 0.7129, 0.5737], ["O", 0.6469, 0.0256, 0.7142], ["Nb", 0.7177, 0.6364, 0.296], ["O", 0.4503, 0.7591, 0.4263], ["O", 0.6183, 0.5057, 0.3734], ["Nb", 0.5464, 0.1051, 0.3829], ["O", 0.4452, 0.9028, 0.6248]]}, "structure_after_r2scan": {"lattice_angstrom": [[11.49, 0.033, 0.177], [0.033, 11.341, 0.393], [0.177, 0.393, 11.394]], "sites_fractional": [["Er", 0.9873, 0.7436, 0.1188], ["O", 0.9715, 0.2893, 0.6829], ["Nb", 0.8889, 0.5604, 0.9416], ["O", 0.1132, 0.2303, 0.849], ["Nb", 0.3255, 0.8263, 0.9643], ["O", 0.3041, 0.6532, 0.2979], ["O", 0.2482, 0.5719, 0.0528], ["Nb", 0.3361, 0.557, 0.6434], ["O", 0.8926, 0.6458, 0.5739], ["O", 0.8235, 0.6834, 0.0407], ["O", 0.6708, 0.0651, 0.2339], ["Er", 0.7944, 0.2144, 0.2371], ["O", 0.1556, 0.125, 0.0537], ["O", 0.7986, 0.3474, 0.5437], ["O", 0.4395, 0.9259, 0.0894], ["Nb", 0.6309, 0.3007, 0.8257], ["Nb", 0.2524, 0.8, 0.4237], ["Nb", 0.6403, 0.6295, 0.7304], ["Er", 0.6493, 0.7494, 0.0256], ["Er", 0.558, 0.0718, 0.0809], ["O", 0.6338, 0.159, 0.9177], ["O", 0.2155, 0.8686, 0.0717], ["O", 0.9931, 0.4705, 0.8342], ["O", 0.9169, 0.1862, 0.0875], ["O", 0.862, 0.115, 0.8467], ["O", 0.4941, 0.3179, 0.3616], ["O", 0.8082, 0.6158, 0.7932], ["O", 0.3655, 0.5548, 0.8023], ["O", 0.3595, 0.9395, 0.8418], ["Er", 0.2312, 0.866, 0.6982], ["O", 0.6805, 0.2111, 0.4063], ["Nb", 0.1056, 0.182, 0.6875], ["Nb", 0.2316, 0.5385, 0.2166], ["Er", 0.17, 0.5444, 0.8733], ["O", 0.9328, 0.2815, 0.3338], ["O", 0.2369, 0.7412, 0.8585], ["O", 0.32, 0.8892, 0.2965], ["Er", 0.3252, 0.3103, 0.4503], ["Er", 0.934, 0.278, 0.9063], ["O", 0.8347, 0.8718, 0.785], ["Er", 0.4498, 0.7762, 0.224], ["O", 0.2209, 0.2489, 0.5955], ["O", 0.0401, 0.8118, 0.6626], ["Er", 0.9762, 0.6195, 0.3988], ["O", 0.4411, 0.7147, 0.0369], ["O", 0.0312, 0.6332, 0.9747], ["O", 0.1894, 0.5103, 0.6799], ["O", 0.9036, 0.0377, 0.2881], ["Nb", 0.7504, 0.0023, 0.8395], ["Nb", 0.9448, 0.3004, 0.489], ["O", 0.4151, 0.4628, 0.1672], ["O", 0.4466, 0.1429, 0.5109], ["O", 0.1379, 0.0251, 0.7205], ["O", 0.5648, 0.2576, 0.686], ["O", 0.8704, 0.8961, 0.5043], ["Nb", 0.2687, 0.2218, 0.9344], ["O", 0.6204, 0.5849, 0.165], ["O", 0.6797, 0.7319, 0.4268], ["O", 0.2123, 0.931, 0.5052], ["Nb", 0.0164, 0.0627, 0.145], ["Er", 0.4641, 0.0796, 0.6999], ["O", 0.5867, 0.6383, 0.8841], ["O", 0.9748, 0.9296, 0.0791], ["O", 0.4055, 0.4405, 0.5511], ["O", 0.5013, 0.6613, 0.6375], ["O", 0.6848, 0.7762, 0.6485], ["O", 0.5404, 0.3929, 0.9129], ["O", 0.4466, 0.1073, 0.258], ["Nb", 0.5561, 0.4283, 0.2373], ["O", 0.6473, 0.3215, 0.1653], ["Er", 0.758, 0.9082, 0.3273], ["Er", 0.429, 0.5265, 0.9782], ["O", 0.02, 0.1441, 0.5289], ["Er", 0.6109, 0.3638, 0.5206], ["O", 0.3452, 0.1878, 0.799], ["Er", 0.0349, 0.9844, 0.4351], ["O", 0.783, 0.3569, 0.8193], ["O", 0.1266, 0.0408, 0.2714], ["O", 0.6766, 0.9356, 0.9814], ["Nb", 0.543, 0.813, 0.539], ["O", 0.2272, 0.3984, 0.3119], ["O", 0.8334, 0.5338, 0.3233], ["Nb", 0.8863, 0.7962, 0.641], ["O", 0.6025, 0.9603, 0.4452], ["O", 0.6626, 0.4842, 0.6668], ["O", 0.6428, 0.8001, 0.2093], ["O", 0.3846, 0.1606, 0.0369], ["O", 0.0117, 0.4485, 0.498], ["O", 0.8667, 0.7523, 0.2762], ["O", 0.8649, 0.4252, 0.0291], ["Er", 0.2923, 0.0326, 0.1659], ["O", 0.0793, 0.6001, 0.2312], ["O", 0.0963, 0.7794, 0.3882], ["Er", 0.8808, 0.4679, 0.674], ["O", 0.2702, 0.3825, 0.9469], ["O", 0.2747, 0.709, 0.5762], ["O", 0.6416, 0.0243, 0.7262], ["Nb", 0.7152, 0.6406, 0.2989], ["O", 0.4478, 0.7648, 0.4244], ["O", 0.611, 0.5083, 0.3752], ["Nb", 0.5496, 0.1167, 0.3807], ["O", 0.4362, 0.9014, 0.6213]]}, "run_times": ["r²SCAN and HSE06 on the channel's crystal in our DFT code (8 atoms): 120 s on 16 vCPUs (Intel Xeon).", "melt and quench of the insulator on the channel with PET-MAD, 10 runs (218 atoms): 620 to 1,267 s each on 16 vCPUs (AMD EPYC, Intel Xeon).", "r²SCAN relaxation of the stack in our DFT code, 10 runs (218 atoms): 246 to 762 s each on 16 vCPUs (AMD EPYC, Intel Xeon).", "melt, quench and vibrations of the glass with PET-MAD, on its energy's gradient, 6 runs (102 atoms): 3,165 to 3,286 s each on 4 vCPUs (AMD EPYC).", "r²SCAN relaxation of the glass in our DFT code, 6 runs (102 atoms): 200 to 602 s each on 16 vCPUs (AMD EPYC).", "levels of the glass in our DFT code, once with HSE06 and twice with dielectric-dependent PBE0, 6 runs (102 atoms): 244 to 288 s each on 16 vCPUs (AMD EPYC)."]}